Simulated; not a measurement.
{"formula": "TbPO4", "space_group": "I4_1/amd", "property": "relaxed structure and ground state", "method": {"name": "r²SCAN0", "program": "our DFT code", "in_general": "The crystal is relaxed with density functional theory in our DFT code, a plane-wave PAW code, using r²SCAN0, a hybrid of r²SCAN with a quarter of exact exchange, with spin. DFT starts from a learned potential's guess (PET-MAD or PET-OMat) where that lies near the starting structure, and from the starting structure too where the guess goes far. A few collinear magnetic orders are tried wherever a moment survives, and the relaxation keeps the starting symmetry unless such an order lowers it. All this is at 0 K, for perfectly ordered crystals, without zero-point energy, spin–orbit coupling, a Hubbard U or long-range dispersion forces. Here r²SCAN relaxes each crystal first and searches its magnetic orders. r²SCAN0 then relaxes it again on a coarser k-mesh, and its energy is corrected to the usual mesh by the change that r²SCAN shows between the two. In HSE06, where we tested it, that leaves an error of about 2 meV per atom in an insulator, and up to 20 in a metal. Where both functionals give a crystal no moments and a gap of over 0.15 eV, and r²SCAN shows that the coarser mesh displaces its structure, that is corrected in the same way.", "caveats": ["Holding 4f in the core can leave false steps in formation energy against La and Lu, which keep it in the valence. We haven't measured them in r²SCAN0. A frozen 4f shell overstates the lanthanides' contraction. In our r²SCAN tests against measured cells, insulators' volumes were typically 2% too large with Pr or Nd and 1 to 2% too small with Dy to Tm, against 0.5% too large with Y, La or Lu.", "Our PAW files hold the 4f electrons of Tb in the core, as those of a trivalent ion, so its 4f moments and levels are left out unless a method treats that shell by name."]}, "notes": ["Tb is calculated as trivalent, with its 4f electrons held in the core, so their moment and levels are left out. Its PAW file is pslibrary's, regenerated by Quantum ESPRESSO 7.5's atomic code with an added f projector that was set by agreement with VASP.", "Holding 4f in the core can leave false steps in formation energy against La and Lu, which keep it in the valence. We haven't measured them in r²SCAN0. A frozen 4f shell overstates the lanthanides' contraction. In our r²SCAN tests against measured cells, insulators' volumes were typically 2% too large with Pr or Nd and 1 to 2% too small with Dy to Tm, against 0.5% too large with Y, La or Lu."], "structure": {"origin_choice": 2, "cell": {"a": 6.894, "c": 6.019}, "sites": [["Tb", "4a", 0, 0.75, 0.125], ["P", "4b", 0, 0.25, 0.375], ["O", "16h", 0, 0.0761, 0.217]], "relaxed_in": "r²SCAN0", "starting_structure": "a measured one from the Crystallography Open Database", "before_relaxation": {"space_group": "I4_1/amd", "origin_choice": 2, "cell": {"a": 6.931, "c": 6.061}, "sites": [["Tb", "4a", 0, 0.75, 0.125], ["P", "4b", 0, 0.25, 0.375], ["O", "16h", 0, 0.0764, 0.2175]]}}, "values": {"volume_Å3_per_atom": 11.92, "density_g_per_cm3": 5.9, "formation_energy_eV_per_atom": -3.389, "band_gap_eV": 9.08, "least_direct_gap_eV": 9.28, "magnetic_order_without_4f_moments": "none"}, "measured": ["Measured at an unlisted temperature: a = 6.931 Å and c = 6.061 Å (Ni et al., American Mineralogist 80, 21, 1995; COD 9001655). The relaxed volume is 1.8% smaller. In the measured cell, the relaxed fractional coordinates put every atom within 0.01 Å of its measured place."], "notes_on_the_results": {"notes": ["Relaxed TbPO₄: space group I4_1/amd, 12 atoms in the primitive cell, 11.92 Å³ per atom, 5.90 g/cm³", "Neighbours: Tb has 8 O (4 at 2.32 and 4 at 2.38 Å) [distorted TbO₈ triangular dodecahedron]. P has 4 O at 1.53 Å. O has 1 P at 1.53 Å and 2 Tb at 2.32 and 2.38 Å. The shortest Tb–Tb distance is 3.76 Å.", "Formation energy: −3.389 eV per atom, from hcp Tb (space group P6_3/mmc, with weak ferromagnetic 5d moments in r²SCAN0), black P (space group Cmce; measured enthalpies start from red P or else from white P, which lies higher) and O₂ molecules.", "Magnetism: no moments. Tb's 4f moment is left out, since its 4f electrons are held in the core.", "r²SCAN had relaxed the crystal to 12.08 Å³ per atom.", "Band gap (r²SCAN0): 9.08 eV, indirect, from Γ to a point near k = (0.33, 0.33, 0). The least direct gap is 9.28 eV, at a point near k = (0.19, 0.19, 0). On this structure r²SCAN's gap is 6.71 eV, and its least direct gap is 6.90 eV. Here k is in the reciprocal axes of the conventional cell."]}, "run_times": {"this_calculation": ["Our DFT code, r²SCAN single point, 4 runs (12 atoms): from 3 s (3×3×3 k-mesh) to 10 s (256 k-points) on 4 vCPUs, summing to 31 s.", "Our DFT code, r²SCAN relaxation (12 atoms, 4×4×4 k-mesh, 5 steps): 12 s on 4 vCPUs (Intel Xeon).", "Our DFT code, r²SCAN0 relaxation (12 atoms, 3×3×3 k-mesh, 6 steps): 70 s on 16 vCPUs (Intel Xeon).", "Our DFT code, r²SCAN single point with band energies, 3 runs (12 atoms, 4×4×4 k-mesh): from 7 s (bands at 10 k-points) to 14 s (bands at 61 k-points) on 4 vCPUs (AMD EPYC), summing to 29 s.", "Our DFT code, r²SCAN0 single point with band energies (12 atoms, 32 k-points, bands at 3 k-points): 34 s on 16 vCPUs (AMD EPYC).", "Together these used 33 vCPU-minutes."]}}